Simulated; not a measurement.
{"material": "MoNi₃ on Ge(110)", "family": "metallic compounds on silicon and germanium", "design": {"semiconductor": "Ge", "face": "(110)", "contact": "MoNi3"}, "name": "MoNi₃ on Ge(110)", "semiconductor": "Ge", "semiconductor_face": "(110)", "contact": "MoNi3", "contact_structure": "relaxed from COD 1522820", "contact_space_group": "Pmmn", "spin": "none, so any magnetic order is left out", "terminating_element": null, "segregated_element": null, "method": "Periodic cells of alternating semiconductor and contact, each with two interfaces and its own orientation of the contact, which takes the strain. The learned potential PET-MAD chose each cell's endings and arrangement. Our DFT code then relaxed all but the semiconductor's middle in r²SCAN (PAW, 480 eV). A barrier joins r²SCAN's Fermi level to the bulk's HSE06 band edges through the electrostatic potential in that middle, with spin–orbit coupling in the valence edge. It and the interface energy are means of the cell's two interfaces. The interface energy is against the bulk semiconductor and the strained contact, whose strain energy is the learned potential's, at the chemical potentials given, which are in the middle of any range that is left free, and against the pure element for any added atoms. That with no reservoir has each cell at the potentials that favour it least, of those that the two crystals allow. A relaxation has settled once its forces are under 0.12 eV/Å and the next step promises under 0.03 eV, or once they are under 0.35 eV/Å and two steps have gained under 0.03 eV.", "check_against_measurements": {"summary": "This method failed its comparison with measurements on such contacts. Against published barriers of 12 compound contacts on Si and Ge, half of them sputtered nitrides and most with one reading, it was 0.30 eV off (root mean square). The difference between two contacts was 0.36 eV off, which is worse than the 0.26 eV of predicting none, and had the right sign in only 7 of 18 pairs that differ by 0.2 eV or more. Three of the nitrides, including the worst miss, had an amorphous layer at the interface, which the calculation lacks, but it fails without them too. SiGe and interface energies are unchecked. So these values are this method's, and aren't known to be a real contact's.", "properties": {}}, "known_limit": "In the comparison with measurements, six of the seven contacts on Ge whose electron barriers were calculated under 0.35 eV measure 0.49 to 0.60 eV. So a low calculated electron barrier on Ge, or a high one for holes, is probably not a real contact's.", "notes": ["every interface is clean and at 0 K; the search lets the outer 3 to 4 Å of each crystal mix, which for a reactive metal can take up most or all of the contact, as that may be only 11 Å thick", "the search is short and can miss the lowest arrangement, and the barriers have no image lowering or band bending", "the k-mesh is shifted to leave out the zone's centre, so states at a band's very edge aren't sampled; a negative barrier means that the Fermi level lies in the band, and its size is rough", "VASP supplied the band edges' small steps from the k-mesh to the true extrema, and the spin–orbit shift"], "caution": "Some of these results are doubtful; see the notes after them.", "electron_barrier_eV": 0.54, "hole_barrier_eV": 0.11, "hse06_band_gap_eV": 0.65, "interface_energy_J_per_m2": 0.57, "interface_energy_with_no_reservoir_J_per_m2": 0.62, "values_are": "means over the cells", "cells_without_a_result": 0, "barrier_standard_error_eV": 0.07, "barrier_standard_error_is": "from the 0.14 eV by which such a contact's cells usually scatter", "chemical_potentials_against_the_elements_eV": {"Ge": 0.0, "Mo": -0.11, "Ni": -0.04}, "cells": [{"contact_face": "(110)", "contact_strains_percent": [4.8, 0.7], "area_angstrom2": 91.1, "formula": "Ge104Mo24Ni91", "electron_barrier_eV": 0.52, "hole_barrier_eV": 0.14, "interface_energy_J_per_m2": 0.49, "k_mesh": [4, 2, 1], "largest_force_eV_per_angstrom": 0.056, "relaxation_settled": true, "thickest_mixed_layer_angstrom": 0.9, "contact_atoms": 115, "contact_atoms_over_3.6_angstrom_from_the_semiconductors": 66, "structure_from_the_learned_potential": {"lattice_angstrom": [[8.027, 0.0, 0.0], [0.0, 11.351, 0.0], [3.925, -0.261, 40.484]], "species": ["Ni", "Ni", "Ni", "Ni", "Ni", "Ni", "Mo", "Mo", "Mo", "Mo", "Mo", "Mo", "Ni", "Ni", "Ni", "Ni", "Ni", "Ni", "Ni", "Ni", "Ni", "Ni", "Ni", "Ni", "Ni", "Ni", "Ni", "Ni", "Ni", "Ni", "Ge", "Ge", "Ge", "Ge", "Ge", "Ge", "Ge", "Ge", "Ni", "Ge", "Ge", "Ge", "Ge", "Ge", "Ge", "Ge", "Ge", "Ge", "Ge", "Ge", "Ge", "Ge", "Ge", "Ge", "Ge", "Ge", "Ge", "Ge", "Ge", "Ge", "Ge", "Ge", "Ge", "Ge", "Ge", "Ge", "Ge", "Ge", "Ge", "Ge", "Ge", "Ge", "Ge", "Ge", "Ge", "Ge", "Ge", "Ge", "Ge", "Ge", "Ge", "Ge", "Ge", "Ge", "Ge", "Ge", "Ge", "Ge", "Ge", "Ge", "Ge", "Ge", "Ge", "Ge", "Ge", "Ge", "Ge", "Ge", "Ge", "Ge", "Ge", "Ge", "Ge", "Ge", "Ge", "Ge", "Ge", "Ge", "Ge", "Ge", "Ge", "Ge", "Ge", "Ge", "Ge", "Ge", "Ge", "Ge", "Ge", "Ge", "Ge", "Ge", "Ge", "Ge", "Ge", "Ge", "Ge", "Ge", "Ge", "Ge", "Ge", "Ge", "Ge", "Ge", "Ge", "Ni", "Ni", "Ni", "Ni", "Ni", "Ni", "Ni", "Ni", "Ni", "Ni", "Ni", "Ni", "Ni", "Ni", "Ni", "Ni", "Ni", "Ni", "Mo", "Mo", "Mo", "Mo", "Mo", "Mo", "Ni", "Ni", "Ni", "Ni", "Ni", "Ni", "Ni", "Ni", "Ni", "Ni", "Ni", "Ni", "Ni", "Ni", "Ni", "Ni", "Ni", "Ni", "Mo", "Mo", "Mo", "Mo", "Mo", "Mo", "Ni", "Ni", "Ni", "Ni", "Ni", "Ni", "Ni", "Ni", "Ni", "Ni", "Ni", "Ni", "Ni", "Ni", "Ni", "Ni", "Ni", "Ni", "Mo", "Mo", "Mo", "Mo", "Mo", "Mo", "Ni", "Ni", "Ni", "Ni", "Ni", "Ni", "Ni", "Ni", "Ni", "Ni", "Ni", "Ni"], "cartesian_positions_angstrom": [[1.428, 0.591, -16.397], [7.56, 8.87, -16.39], [4.041, 8.153, -16.381], [2.179, 5.095, -16.357], [6.71, 4.406, -16.321], [4.948, 1.322, -16.318], [0.032, 6.454, -15.605], [7.358, 1.922, -15.572], [1.955, 9.492, -15.604], [2.782, 2.657, -15.577], [5.459, 10.22, -15.593], [4.565, 5.675, -15.538], [7.898, 10.816, -14.888], [5.946, 7.796, -14.872], [2.445, 7.071, -14.867], [3.398, 0.167, -14.854], [0.591, 4.026, -14.792], [5.269, 3.26, -14.747], [1.389, 1.365, -14.034], [2.851, 4.619, -14.021], [0.276, 8.508, -13.995], [3.893, 9.038, -14.004], [5.828, 0.839, -13.892], [6.476, 5.359, -13.853], [3.692, 2.071, -13.3], [0.776, 6.2, -13.322], [6.221, 9.765, -13.289], [1.879, 10.353, -13.277], [4.318, 6.727, -13.274], [7.544, 2.522, -13.125], [6.592, 7.48, -12.638], [2.209, 8.007, -12.62], [7.836, 0.032, -12.622], [4.172, 10.948, -12.621], [4.564, 4.54, -12.46], [1.84, 2.8, -12.136], [7.957, 4.495, -12.072], [5.62, 2.378, -11.983], [2.362, 5.221, -11.689], [2.07, 7.208, -10.189], [6.092, 7.085, -10.164], [4.068, 5.643, -10.082], [3.912, 11.326, -10.101], [7.956, 0.077, -10.089], [1.95, 1.476, -10.012], [0.092, 5.68, -9.942], [5.9, 1.372, -9.797], [6.018, 8.499, -8.101], [8.023, 9.931, -8.093], [3.997, 9.917, -8.071], [2.008, 8.502, -8.06], [4.005, 4.292, -8.024], [2.032, 2.841, -8.004], [0.037, 4.237, -7.98], [6.005, 2.906, -7.946], [6.02, 7.095, -6.02], [6.02, 1.419, -6.02], [2.007, 7.095, -6.02], [2.007, 1.419, -6.02], [0.0, 0.0, -6.02], [0.0, 5.676, -6.02], [4.013, 0.0, -6.02], [4.013, 5.676, -6.02], [0.0, 9.932, -4.013], [0.0, 4.257, -4.013], [4.013, 9.932, -4.013], [4.013, 4.257, -4.013], [2.007, 2.838, -4.013], [2.007, 8.514, -4.013], [6.02, 2.838, -4.013], [6.02, 8.514, -4.013], [2.007, 1.419, -2.007], [2.007, 7.095, -2.007], [6.02, 1.419, -2.007], [6.02, 7.095, -2.007], [4.013, 5.676, -2.007], [4.013, 0.0, -2.007], [0.0, 5.676, -2.007], [0.0, 0.0, -2.007], [4.013, 4.257, 0.0], [4.013, 9.932, 0.0], [0.0, 4.257, 0.0], [0.0, 9.932, 0.0], [6.02, 8.514, 0.0], [6.02, 2.838, 0.0], [2.007, 8.514, 0.0], [2.007, 2.838, 0.0], [6.02, 7.095, 2.007], [6.02, 1.419, 2.007], [2.007, 7.095, 2.007], [2.007, 1.419, 2.007], [0.0, 0.0, 2.007], [0.0, 5.676, 2.007], [4.013, 0.0, 2.007], [4.013, 5.676, 2.007], [0.0, 9.932, 4.013], [0.0, 4.257, 4.013], [4.013, 9.932, 4.013], [4.013, 4.257, 4.013], [2.007, 2.838, 4.013], [2.007, 8.514, 4.013], [6.02, 2.838, 4.013], [6.02, 8.514, 4.013], [2.007, 1.419, 6.02], [2.007, 7.095, 6.02], [6.02, 1.419, 6.02], [6.02, 7.095, 6.02], [4.013, 5.676, 6.02], [4.013, 0.0, 6.02], [0.0, 5.676, 6.02], [0.0, 0.0, 6.02], [4.033, 4.189, 7.941], [1.971, 2.873, 7.964], [7.994, 4.252, 8.008], [6.061, 8.54, 8.061], [6.026, 2.794, 8.037], [4.006, 9.907, 8.071], [1.979, 8.514, 8.086], [0.002, 9.994, 8.106], [4.126, 5.746, 9.765], [1.962, 1.439, 9.924], [2.044, 6.994, 10.059], [6.131, 7.113, 10.074], [0.037, 5.555, 10.065], [3.94, 11.346, 10.092], [5.94, 1.447, 10.105], [7.96, 0.032, 10.196], [4.428, 4.736, 11.942], [2.227, 2.71, 11.99], [0.26, 4.296, 12.277], [5.503, 2.547, 12.324], [5.868, 7.585, 12.554], [2.216, 7.139, 12.564], [3.427, 11.042, 12.564], [7.816, 10.483, 12.566], [2.533, 4.668, 13.124], [1.227, 1.009, 13.19], [0.135, 8.175, 13.205], [3.815, 8.765, 13.22], [6.354, 5.098, 13.225], [5.681, 0.413, 13.246], [3.559, 1.814, 13.769], [4.231, 6.352, 13.831], [7.228, 2.561, 13.827], [1.726, 10.038, 13.914], [6.134, 9.48, 13.944], [0.645, 5.862, 13.995], [4.744, 3.936, 14.668], [1.411, 3.151, 14.708], [7.598, 0.124, 14.758], [6.634, 7.008, 14.783], [4.065, 10.725, 14.81], [2.139, 7.736, 14.827], [5.474, 1.518, 15.438], [7.254, 4.513, 15.486], [1.962, 0.737, 15.501], [0.051, 9.045, 15.53], [4.572, 8.314, 15.532], [2.679, 5.281, 15.528], [3.32, 2.781, 16.236], [5.088, 5.862, 16.252], [7.839, 2.094, 16.253], [5.993, 10.399, 16.294], [2.459, 9.676, 16.32], [0.569, 6.604, 16.335], [3.9, 0.357, 17.07], [6.519, 7.905, 17.096], [1.181, 4.103, 17.05], [0.335, 11.034, 17.079], [2.98, 7.241, 17.102], [5.657, 3.462, 17.034], [6.248, 0.995, 17.836], [0.879, 8.554, 17.875], [3.548, 4.744, 17.849], [4.394, 9.276, 17.864], [7.036, 5.472, 17.846], [1.729, 1.7, 17.845], [6.809, 9.888, 18.644], [1.437, 6.076, 18.646], [4.129, 2.312, 18.629], [7.608, 3.051, 18.627], [2.275, 10.634, 18.647], [4.926, 6.821, 18.637], [4.691, 11.234, 19.414], [7.345, 7.436, 19.416], [1.993, 3.654, 19.412], [0.16, 0.611, 19.415], [2.822, 8.171, 19.422], [5.497, 4.375, 19.41], [6.083, 1.906, 20.198], [0.728, 9.482, 20.21], [3.392, 5.676, 20.2], [2.538, 1.255, 20.206], [5.205, 8.804, 20.197], [7.871, 5.02, 20.204], [0.431, 2.551, 20.991], [3.107, 10.116, 20.988], [5.769, 6.317, 20.986], [6.609, 10.844, 20.991], [1.236, 7.05, 20.989], [3.929, 3.271, 20.991], [1.005, 0.109, 21.772], [3.654, 7.653, 21.756], [6.344, 3.873, 21.77], [1.795, 4.613, 21.771], [4.49, 0.85, 21.763], [7.148, 8.398, 21.758], [6.92, 1.45, 22.556], [1.535, 9.014, 22.544], [4.197, 5.226, 22.548], [2.383, 2.178, 22.566], [5.048, 9.731, 22.537], [7.706, 5.936, 22.561], [0.272, 3.462, 23.362], [2.951, 11.049, 23.32], [5.593, 7.25, 23.316], [4.747, 2.822, 23.352], [7.441, 10.377, 23.315], [2.027, 6.581, 23.325]]}, "structure_relaxed_in_r2scan": {"lattice_angstrom": [[8.027, 0.0, 0.0], [0.0, 11.351, 0.0], [3.94, -0.246, 40.431]], "species": ["Ni", "Ni", "Ni", "Ni", "Ni", "Ni", "Mo", "Mo", "Mo", "Mo", "Mo", "Mo", "Ni", "Ni", "Ni", "Ni", "Ni", "Ni", "Ni", "Ni", "Ni", "Ni", "Ni", "Ni", "Ni", "Ni", "Ni", "Ni", "Ni", "Ni", "Ge", "Ge", "Ge", "Ge", "Ge", "Ge", "Ge", "Ge", "Ni", "Ge", "Ge", "Ge", "Ge", "Ge", "Ge", "Ge", "Ge", "Ge", "Ge", "Ge", "Ge", "Ge", "Ge", "Ge", "Ge", "Ge", "Ge", "Ge", "Ge", "Ge", "Ge", "Ge", "Ge", "Ge", "Ge", "Ge", "Ge", "Ge", "Ge", "Ge", "Ge", "Ge", "Ge", "Ge", "Ge", "Ge", "Ge", "Ge", "Ge", "Ge", "Ge", "Ge", "Ge", "Ge", "Ge", "Ge", "Ge", "Ge", "Ge", "Ge", "Ge", "Ge", "Ge", "Ge", "Ge", "Ge", "Ge", "Ge", "Ge", "Ge", "Ge", "Ge", "Ge", "Ge", "Ge", "Ge", "Ge", "Ge", "Ge", "Ge", "Ge", "Ge", "Ge", "Ge", "Ge", "Ge", "Ge", "Ge", "Ge", "Ge", "Ge", "Ge", "Ge", "Ge", "Ge", "Ge", "Ge", "Ge", "Ge", "Ge", "Ge", "Ge", "Ge", "Ge", "Ge", "Ni", "Ni", "Ni", "Ni", "Ni", "Ni", "Ni", "Ni", "Ni", "Ni", "Ni", "Ni", "Ni", "Ni", "Ni", "Ni", "Ni", "Ni", "Mo", "Mo", "Mo", "Mo", "Mo", "Mo", "Ni", "Ni", "Ni", "Ni", "Ni", "Ni", "Ni", "Ni", "Ni", "Ni", "Ni", "Ni", "Ni", "Ni", "Ni", "Ni", "Ni", "Ni", "Mo", "Mo", "Mo", "Mo", "Mo", "Mo", "Ni", "Ni", "Ni", "Ni", "Ni", "Ni", "Ni", "Ni", "Ni", "Ni", "Ni", "Ni", "Ni", "Ni", "Ni", "Ni", "Ni", "Ni", "Mo", "Mo", "Mo", "Mo", "Mo", "Mo", "Ni", "Ni", "Ni", "Ni", "Ni", "Ni", "Ni", "Ni", "Ni", "Ni", "Ni", "Ni"], "cartesian_positions_angstrom": [[1.422, 0.594, -16.384], [7.567, 8.857, -16.372], [4.029, 8.153, -16.354], [2.183, 5.086, -16.339], [6.708, 4.412, -16.302], [4.956, 1.313, -16.29], [0.033, 6.458, -15.568], [7.361, 1.927, -15.55], [1.939, 9.486, -15.566], [2.769, 2.659, -15.549], [5.456, 10.219, -15.57], [4.565, 5.661, -15.496], [7.889, 10.81, -14.87], [5.938, 7.793, -14.853], [2.433, 7.052, -14.828], [3.393, 0.15, -14.853], [0.587, 4.011, -14.759], [5.251, 3.266, -14.727], [1.398, 1.345, -14.029], [2.852, 4.611, -13.99], [0.268, 8.517, -13.98], [3.892, 9.037, -13.997], [5.859, 0.848, -13.878], [6.5, 5.377, -13.85], [3.717, 2.022, -13.296], [0.768, 6.216, -13.27], [6.226, 9.767, -13.259], [1.901, 10.372, -13.246], [4.329, 6.726, -13.247], [7.583, 2.48, -13.096], [6.598, 7.479, -12.606], [2.196, 8.049, -12.598], [7.843, 0.007, -12.597], [4.203, 10.934, -12.608], [4.574, 4.544, -12.428], [1.857, 2.843, -12.179], [7.938, 4.477, -12.067], [5.642, 2.411, -11.98], [2.376, 5.229, -11.673], [2.041, 7.191, -10.186], [6.048, 7.061, -10.151], [4.039, 5.627, -10.045], [3.91, 11.332, -10.096], [7.975, 0.122, -10.071], [1.978, 1.515, -10.042], [0.059, 5.677, -9.943], [5.896, 1.383, -9.8], [6.016, 8.502, -8.106], [8.022, 9.933, -8.105], [3.999, 9.918, -8.07], [2.007, 8.504, -8.063], [3.997, 4.282, -8.006], [2.029, 2.836, -7.999], [0.037, 4.238, -7.981], [6.005, 2.906, -7.944], [6.02, 7.095, -6.02], [6.02, 1.419, -6.02], [2.007, 7.095, -6.02], [2.007, 1.419, -6.02], [0.0, 0.0, -6.02], [0.0, 5.676, -6.02], [4.013, 0.0, -6.02], [4.013, 5.676, -6.02], [0.0, 9.932, -4.013], [0.0, 4.257, -4.013], [4.013, 9.932, -4.013], [4.013, 4.257, -4.013], [2.007, 2.838, -4.013], [2.007, 8.514, -4.013], [6.02, 2.838, -4.013], [6.02, 8.514, -4.013], [2.007, 1.419, -2.007], [2.007, 7.095, -2.007], [6.02, 1.419, -2.007], [6.02, 7.095, -2.007], [4.013, 5.676, -2.007], [4.013, 0.0, -2.007], [0.0, 5.676, -2.007], [0.0, 0.0, -2.007], [4.013, 4.257, 0.0], [4.013, 9.932, 0.0], [0.0, 4.257, 0.0], [0.0, 9.932, 0.0], [6.02, 8.514, 0.0], [6.02, 2.838, 0.0], [2.007, 8.514, 0.0], [2.007, 2.838, 0.0], [6.02, 7.095, 2.007], [6.02, 1.419, 2.007], [2.007, 7.095, 2.007], [2.007, 1.419, 2.007], [0.0, 0.0, 2.007], [0.0, 5.676, 2.007], [4.013, 0.0, 2.007], [4.013, 5.676, 2.007], [0.0, 9.932, 4.013], [0.0, 4.257, 4.013], [4.013, 9.932, 4.013], [4.013, 4.257, 4.013], [2.007, 2.838, 4.013], [2.007, 8.514, 4.013], [6.02, 2.838, 4.013], [6.02, 8.514, 4.013], [2.007, 1.419, 6.02], [2.007, 7.095, 6.02], [6.02, 1.419, 6.02], [6.02, 7.095, 6.02], [4.013, 5.676, 6.02], [4.013, 0.0, 6.02], [0.0, 5.676, 6.02], [0.0, 0.0, 6.02], [4.036, 4.194, 7.941], [1.974, 2.873, 7.966], [7.998, 4.262, 8.012], [6.059, 8.539, 8.059], [6.036, 2.805, 8.019], [4.009, 9.911, 8.085], [1.981, 8.51, 8.097], [0.003, 9.988, 8.101], [4.129, 5.738, 9.781], [1.971, 1.45, 9.933], [2.029, 6.962, 10.053], [6.134, 7.112, 10.072], [0.015, 5.53, 10.101], [3.962, 11.384, 10.081], [5.97, 1.465, 10.079], [7.974, 0.033, 10.188], [4.389, 4.692, 11.947], [2.243, 2.725, 12.008], [0.239, 4.233, 12.314], [5.504, 2.549, 12.295], [5.834, 7.592, 12.552], [2.199, 7.146, 12.558], [3.422, 11.034, 12.545], [7.818, 10.463, 12.562], [2.495, 4.708, 13.118], [1.234, 0.998, 13.171], [0.106, 8.161, 13.189], [3.801, 8.753, 13.204], [6.331, 5.113, 13.219], [5.667, 0.418, 13.23], [3.543, 1.788, 13.789], [4.211, 6.337, 13.836], [7.214, 2.536, 13.817], [1.722, 10.03, 13.911], [6.125, 9.477, 13.948], [0.628, 5.868, 13.997], [4.759, 3.922, 14.657], [1.404, 3.166, 14.698], [7.603, 0.134, 14.75], [6.634, 7.012, 14.786], [4.064, 10.719, 14.803], [2.141, 7.737, 14.82], [5.465, 1.519, 15.425], [7.264, 4.507, 15.471], [1.954, 0.732, 15.483], [0.056, 9.044, 15.511], [4.569, 8.306, 15.522], [2.673, 5.271, 15.519], [3.315, 2.774, 16.233], [5.075, 5.862, 16.246], [7.828, 2.104, 16.254], [5.996, 10.383, 16.285], [2.447, 9.681, 16.318], [0.569, 6.59, 16.338], [3.901, 0.342, 17.055], [6.507, 7.904, 17.082], [1.168, 4.105, 17.049], [0.322, 11.032, 17.07], [2.962, 7.239, 17.09], [5.648, 3.452, 17.015], [6.248, 0.994, 17.816], [0.876, 8.559, 17.852], [3.546, 4.739, 17.833], [4.395, 9.272, 17.843], [7.03, 5.466, 17.824], [1.736, 1.7, 17.824], [6.817, 9.879, 18.63], [1.446, 6.068, 18.637], [4.137, 2.304, 18.613], [7.597, 3.058, 18.61], [2.273, 10.647, 18.625], [4.919, 6.83, 18.615], [4.686, 11.232, 19.402], [7.344, 7.436, 19.401], [1.987, 3.652, 19.403], [0.162, 0.608, 19.406], [2.821, 8.166, 19.412], [5.499, 4.369, 19.397], [6.088, 1.908, 20.18], [0.731, 9.491, 20.195], [3.394, 5.68, 20.18], [2.542, 1.258, 20.194], [5.206, 8.798, 20.179], [7.872, 5.021, 20.185], [0.439, 2.563, 20.972], [3.116, 10.129, 20.966], [5.779, 6.326, 20.965], [6.621, 10.85, 20.972], [1.25, 7.057, 20.971], [3.946, 3.279, 20.966], [1.02, 0.108, 21.765], [3.666, 7.646, 21.746], [6.366, 3.868, 21.757], [1.797, 4.629, 21.756], [4.492, 0.868, 21.741], [7.149, 8.413, 21.739], [6.934, 1.46, 22.545], [1.544, 9.022, 22.531], [4.201, 5.234, 22.535], [2.393, 2.189, 22.549], [5.06, 9.733, 22.525], [7.718, 5.94, 22.55], [0.294, 3.474, 23.343], [2.974, 11.061, 23.298], [5.616, 7.259, 23.298], [4.765, 2.834, 23.322], [7.459, 10.382, 23.291], [2.032, 6.602, 23.309]]}}, {"contact_face": "(010)", "contact_strains_percent": [3.7, -1.4], "area_angstrom2": 113.9, "formula": "Ge131Mo30Ni105", "electron_barrier_eV": 0.45, "hole_barrier_eV": 0.2, "interface_energy_J_per_m2": 0.71, "k_mesh": [4, 2, 1], "largest_force_eV_per_angstrom": 0.048, "relaxation_settled": true, "thickest_mixed_layer_angstrom": 0.3, "contact_atoms": 135, "contact_atoms_over_3.6_angstrom_from_the_semiconductors": 84, "structure_from_the_learned_potential": {"lattice_angstrom": [[-8.027, 5.676, 0.0], [-4.013, -11.351, 0.0], [-0.356, -3.507, 39.376]], "species": ["Ni", "Ni", "Ni", "Ni", "Ni", "Ni", "Ni", "Ni", "Ni", "Ni", "Ni", "Ni", "Mo", "Mo", "Mo", "Ni", "Ni", "Mo", "Ni", "Mo", "Ni", "Mo", "Ni", "Ni", "Ni", "Ni", "Ni", "Ni", "Ni", "Ni", "Ni", "Ni", "Ni", "Ni", "Ni", "Ni", "Ge", "Ge", "Ge", "Ge", "Ge", "Ge", "Ni", "Ni", "Ge", "Ge", "Ge", "Ge", "Ge", "Ge", "Ge", "Ge", "Ge", "Ge", "Ge", "Ge", "Ge", "Ge", "Ge", "Ge", "Ge", "Ge", "Ge", "Ge", "Ge", "Ge", "Ge", "Ge", "Ge", "Ge", "Ge", "Ge", "Ge", "Ge", "Ge", "Ge", "Ge", "Ge", "Ge", "Ge", "Ge", "Ge", "Ge", "Ge", "Ge", "Ge", "Ge", "Ge", "Ge", "Ge", "Ge", "Ge", "Ge", "Ge", "Ge", "Ge", "Ge", "Ge", "Ge", "Ge", "Ge", "Ge", "Ge", "Ge", "Ge", "Ge", "Ge", "Ge", "Ge", "Ge", "Ge", "Ge", "Ge", "Ge", "Ge", "Ge", "Ge", "Ge", "Ge", "Ge", "Ge", "Ge", "Ge", "Ge", "Ge", "Ge", "Ge", "Ge", "Ge", "Ge", "Ge", "Ge", "Ge", "Ge", "Ge", "Ge", "Ge", "Ge", "Ge", "Ge", "Ge", "Ge", "Ge", "Ge", "Ge", "Ge", "Ge", "Ge", "Ge", "Ge", "Ge", "Ge", "Ge", "Ge", "Ge", "Ge", "Ge", "Ge", "Ge", "Ge", "Ge", "Ni", "Ge", "Ge", "Ge", "Ge", "Ge", "Ge", "Ge", "Ge", "Ni", "Ni", "Ni", "Ni", "Ni", "Ni", "Ni", "Ni", "Ni", "Ni", "Ni", "Ni", "Ni", "Ni", "Mo", "Mo", "Ni", "Ni", "Ni", "Mo", "Mo", "Mo", "Mo", "Ni", "Ni", "Ni", "Ni", "Ni", "Ni", "Ni", "Ni", "Ni", "Ni", "Ni", "Ni", "Ni", "Ni", "Ni", "Ni", "Ni", "Ni", "Ni", "Mo", "Mo", "Mo", "Mo", "Mo", "Mo", "Ni", "Ni", "Ni", "Ni", "Ni", "Ni", "Ni", "Ni", "Ni", "Ni", "Ni", "Ni", "Mo", "Mo", "Mo", "Mo", "Mo", "Mo", "Ni", "Ni", "Ni", "Ni", "Ni", "Ni", "Ni", "Ni", "Ni", "Ni", "Ni", "Ni", "Ni", "Ni", "Ni", "Ni", "Ni", "Ni", "Ni", "Ni", "Ni", "Ni", "Ni", "Ni", "Mo", "Mo", "Mo", "Mo", "Mo", "Mo"], "cartesian_positions_angstrom": [[-10.635, -5.341, -15.956], [-4.891, -9.714, -15.932], [-4.61, -7.225, -15.928], [-8.886, -2.142, -15.925], [-2.904, -4.031, -15.909], [-8.621, 0.328, -15.904], [-6.896, -5.923, -15.916], [-2.62, -1.551, -15.882], [-4.601, 2.225, -15.895], [-4.88, -0.251, -15.879], [-6.894, 3.527, -15.907], [-6.616, -3.439, -15.858], [-10.889, -3.087, -14.771], [-8.887, -6.855, -14.757], [-8.914, 2.564, -14.734], [-0.563, -0.585, -14.709], [-6.563, -8.125, -14.694], [-4.907, -4.988, -14.694], [-2.621, -6.232, -14.687], [-6.872, -1.198, -14.656], [-6.607, 1.335, -14.644], [-2.869, 0.708, -14.631], [-8.602, -4.371, -14.629], [-4.622, -2.46, -14.542], [-10.605, -5.38, -13.505], [-2.491, -1.537, -13.429], [-4.778, -9.745, -13.435], [-8.901, -2.18, -13.43], [-8.579, 0.378, -13.419], [-4.558, -7.229, -13.409], [-4.48, 2.364, -13.402], [-4.915, -0.19, -13.368], [-2.941, -4.05, -13.387], [-6.641, -3.453, -13.351], [-6.886, -6.035, -13.331], [-6.963, 3.521, -13.326], [-2.415, -6.413, -12.355], [-6.338, 1.481, -12.296], [-6.388, -8.391, -12.288], [-0.567, -0.535, -12.301], [-10.796, -3.358, -12.211], [-9.048, -6.859, -12.198], [-2.854, 0.603, -12.143], [-8.618, -4.376, -12.108], [-9.082, 2.473, -12.135], [-4.981, -4.97, -12.136], [-4.26, -2.05, -12.023], [-7.212, -1.346, -12.009], [-6.686, -3.8, -10.731], [-3.544, -5.72, -10.243], [-8.212, -5.786, -10.139], [-3.968, -0.106, -10.102], [-6.093, -9.795, -10.026], [-10.173, -4.256, -9.974], [-0.144, 0.061, -9.939], [-1.669, -4.186, -9.937], [-5.971, 1.251, -9.88], [-7.88, -0.189, -9.838], [-6.006, -3.014, -8.21], [-3.988, -7.023, -8.111], [-4.032, -1.471, -8.05], [-6.033, 2.852, -8.034], [-6.039, -8.425, -8.018], [-8.065, -7.065, -8.03], [-8.041, 4.264, -8.005], [-10.051, -2.817, -8.001], [-1.984, -2.805, -7.97], [-7.96, -1.572, -7.889], [-6.02, -4.257, -6.02], [-6.02, 1.419, -6.02], [-2.007, -4.257, -6.02], [-2.007, 1.419, -6.02], [-10.033, -4.257, -6.02], [-4.013, 0.0, -6.02], [-8.027, -5.676, -6.02], [0.0, 0.0, -6.02], [-4.013, -5.676, -6.02], [-8.027, 0.0, -6.02], [-4.013, -1.419, -4.013], [-8.027, -7.095, -4.013], [-8.027, 4.257, -4.013], [-4.013, -7.095, -4.013], [-8.027, -1.419, -4.013], [-6.02, -8.514, -4.013], [-6.02, -2.838, -4.013], [-10.033, -2.838, -4.013], [-2.007, -2.838, -4.013], [-6.02, 2.838, -4.013], [-2.007, 1.419, -2.007], [-6.02, -4.257, -2.007], [-10.033, -4.257, -2.007], [-2.007, -4.257, -2.007], [-6.02, 1.419, -2.007], [-4.013, -5.676, -2.007], [-4.013, 0.0, -2.007], [-8.027, 0.0, -2.007], [0.0, 0.0, -2.007], [-8.027, -5.676, -2.007], [-4.013, -7.095, 0.0], [-4.013, -1.419, 0.0], [-8.027, -1.419, 0.0], [-8.027, 4.257, 0.0], [-8.027, -7.095, 0.0], [-2.007, -2.838, 0.0], [-6.02, -8.514, 0.0], [-6.02, 2.838, 0.0], [-10.033, -2.838, 0.0], [-6.02, -2.838, 0.0], [-2.007, -4.257, 2.007], [-2.007, 1.419, 2.007], [-6.02, 1.419, 2.007], [-10.033, -4.257, 2.007], [-6.02, -4.257, 2.007], [0.0, 0.0, 2.007], [-4.013, -5.676, 2.007], [-8.027, -5.676, 2.007], [-8.027, 0.0, 2.007], [-4.013, 0.0, 2.007], [-8.027, 4.257, 4.013], [-4.013, -7.095, 4.013], [-8.027, -7.095, 4.013], [-8.027, -1.419, 4.013], [-4.013, -1.419, 4.013], [-10.033, -2.838, 4.013], [-2.007, -2.838, 4.013], [-6.02, -2.838, 4.013], [-6.02, 2.838, 4.013], [-6.02, -8.514, 4.013], [-10.033, -4.257, 6.02], [-2.007, -4.257, 6.02], [-6.02, -4.257, 6.02], [-6.02, 1.419, 6.02], [-2.007, 1.419, 6.02], [-8.027, 0.0, 6.02], [0.0, 0.0, 6.02], [-4.013, 0.0, 6.02], [-8.027, -5.676, 6.02], [-4.013, -5.676, 6.02], [-7.996, 4.144, 7.969], [-5.978, -8.462, 7.983], [-10.102, -2.778, 8.002], [-8.084, -1.408, 8.023], [-8.027, -7.125, 8.019], [-6.056, -2.768, 8.023], [-2.002, -2.863, 8.028], [-3.967, -1.42, 8.056], [-4.044, -7.004, 8.065], [-5.992, 2.727, 8.117], [-10.13, -4.293, 9.906], [-7.988, 5.539, 9.935], [-8.065, -5.584, 9.933], [-5.839, -9.845, 9.972], [-4.14, -5.533, 10.059], [-3.795, 0.005, 10.084], [-2.059, -4.176, 10.115], [-5.968, 1.163, 10.105], [-6.115, -4.034, 10.125], [-8.153, -0.146, 10.139], [-8.458, -7.019, 11.94], [-5.402, -8.698, 12.197], [-3.386, -2.926, 12.22], [-7.133, -4.836, 12.227], [-9.265, -1.128, 12.24], [-7.482, 4.662, 12.263], [-10.603, -3.937, 12.333], [-5.364, 1.981, 12.34], [-4.856, -6.003, 12.414], [-6.71, -2.47, 12.412], [-3.064, -0.289, 12.5], [-8.949, 1.628, 12.536], [-3.25, -7.591, 13.42], [-7.244, 0.006, 13.492], [-1.363, -1.846, 13.518], [-0.946, 0.626, 13.534], [-9.305, -5.58, 13.535], [-3.236, 1.901, 13.55], [-8.812, -3.107, 13.549], [-6.814, -6.955, 13.546], [-5.134, -3.87, 13.583], [-2.879, -5.096, 13.59], [-4.968, -1.336, 13.614], [-7.141, 2.598, 13.634], [-4.978, 3.502, 14.687], [-10.981, -4.059, 14.751], [-5.275, 0.953, 14.762], [-7.225, -4.721, 14.773], [-6.938, -2.175, 14.831], [-2.992, -0.312, 14.84], [-4.904, -6.013, 14.836], [-9.226, -0.92, 14.845], [-5.231, -8.516, 14.847], [-7.264, 4.794, 14.852], [-3.24, -2.846, 14.879], [-9.01, 1.588, 14.886], [-3.219, -7.557, 16.023], [-6.979, -6.962, 16.012], [-8.967, -3.183, 16.025], [-7.251, 0.029, 16.047], [-0.97, 0.613, 16.037], [-3.26, 1.917, 16.031], [-9.248, -5.656, 16.024], [-1.238, -1.858, 16.061], [-5.251, -3.78, 16.071], [-6.98, 2.51, 16.054], [-4.979, -1.286, 16.077], [-2.966, -5.085, 16.091], [-5.253, 0.936, 17.262], [-7.254, -4.753, 17.274], [-3.248, -2.858, 17.32], [-7.25, 4.717, 17.286], [-5.257, -8.536, 17.28], [-9.258, -0.97, 17.297], [-6.997, -2.243, 17.283], [-4.989, 3.44, 17.215], [-4.998, -6.032, 17.29], [-9.006, 1.549, 17.31], [-2.994, -0.34, 17.288], [-11.004, -4.128, 17.242], [-7.248, 0.017, 18.517], [-9.254, -5.661, 18.5], [-5.248, -3.772, 18.534], [-1.231, -1.869, 18.524], [-3.246, 1.914, 18.505], [-3.241, -7.554, 18.505], [-4.981, -1.286, 18.539], [-6.992, -6.963, 18.519], [-2.979, -5.075, 18.554], [-6.976, 2.5, 18.518], [-0.962, 0.61, 18.516], [-8.991, -3.187, 18.517], [-5.229, 0.978, 19.738], [-7.235, -4.708, 19.756], [-3.225, -2.813, 19.78], [-7.229, 4.76, 19.741], [-5.233, -8.484, 19.751], [-9.244, -0.926, 19.754], [-6.98, -2.202, 19.767], [-4.969, 3.482, 19.742], [-4.98, -5.985, 19.785], [-8.982, 1.584, 19.765], [-2.965, -0.3, 19.759], [-10.989, -4.085, 19.74], [-4.98, -1.29, 20.996], [-6.986, -6.959, 21.008], [-2.982, -5.073, 21.012], [-6.977, 2.499, 20.969], [-0.963, 0.612, 20.976], [-8.986, -3.182, 20.987], [-7.251, 0.014, 20.997], [-9.247, -5.657, 20.986], [-5.246, -3.769, 21.018], [-1.231, -1.873, 20.992], [-3.238, 1.917, 20.989], [-3.245, -7.548, 20.991], [-5.246, 0.929, 22.194], [-7.245, -4.743, 22.244], [-3.243, -2.855, 22.244], [-7.252, 4.72, 22.19], [-5.251, -8.52, 22.218], [-9.27, -0.972, 22.217], [-6.991, -2.24, 22.257], [-4.984, 3.447, 22.254], [-4.997, -6.012, 22.296], [-9.011, 1.542, 22.232], [-2.98, -0.346, 22.235], [-11.007, -4.121, 22.222]]}, "structure_relaxed_in_r2scan": {"lattice_angstrom": [[-8.027, 5.676, 0.0], [-4.013, -11.351, 0.0], [-0.354, -3.498, 39.352]], "species": ["Ni", "Ni", "Ni", "Ni", "Ni", "Ni", "Ni", "Ni", "Ni", "Ni", "Ni", "Ni", "Mo", "Mo", "Mo", "Ni", "Ni", "Mo", "Ni", "Mo", "Ni", "Mo", "Ni", "Ni", "Ni", "Ni", "Ni", "Ni", "Ni", "Ni", "Ni", "Ni", "Ni", "Ni", "Ni", "Ni", "Ge", "Ge", "Ge", "Ge", "Ge", "Ge", "Ni", "Ni", "Ge", "Ge", "Ge", "Ge", "Ge", "Ge", "Ge", "Ge", "Ge", "Ge", "Ge", "Ge", "Ge", "Ge", "Ge", "Ge", "Ge", "Ge", "Ge", "Ge", "Ge", "Ge", "Ge", "Ge", "Ge", "Ge", "Ge", "Ge", "Ge", "Ge", "Ge", "Ge", "Ge", "Ge", "Ge", "Ge", "Ge", "Ge", "Ge", "Ge", "Ge", "Ge", "Ge", "Ge", "Ge", "Ge", "Ge", "Ge", "Ge", "Ge", "Ge", "Ge", "Ge", "Ge", "Ge", "Ge", "Ge", "Ge", "Ge", "Ge", "Ge", "Ge", "Ge", "Ge", "Ge", "Ge", "Ge", "Ge", "Ge", "Ge", "Ge", "Ge", "Ge", "Ge", "Ge", "Ge", "Ge", "Ge", "Ge", "Ge", "Ge", "Ge", "Ge", "Ge", "Ge", "Ge", "Ge", "Ge", "Ge", "Ge", "Ge", "Ge", "Ge", "Ge", "Ge", "Ge", "Ge", "Ge", "Ge", "Ge", "Ge", "Ge", "Ge", "Ge", "Ge", "Ge", "Ge", "Ge", "Ge", "Ge", "Ge", "Ge", "Ge", "Ge", "Ge", "Ge", "Ge", "Ni", "Ge", "Ge", "Ge", "Ge", "Ge", "Ge", "Ge", "Ge", "Ni", "Ni", "Ni", "Ni", "Ni", "Ni", "Ni", "Ni", "Ni", "Ni", "Ni", "Ni", "Ni", "Ni", "Mo", "Mo", "Ni", "Ni", "Ni", "Mo", "Mo", "Mo", "Mo", "Ni", "Ni", "Ni", "Ni", "Ni", "Ni", "Ni", "Ni", "Ni", "Ni", "Ni", "Ni", "Ni", "Ni", "Ni", "Ni", "Ni", "Ni", "Ni", "Mo", "Mo", "Mo", "Mo", "Mo", "Mo", "Ni", "Ni", "Ni", "Ni", "Ni", "Ni", "Ni", "Ni", "Ni", "Ni", "Ni", "Ni", "Mo", "Mo", "Mo", "Mo", "Mo", "Mo", "Ni", "Ni", "Ni", "Ni", "Ni", "Ni", "Ni", "Ni", "Ni", "Ni", "Ni", "Ni", "Ni", "Ni", "Ni", "Ni", "Ni", "Ni", "Ni", "Ni", "Ni", "Ni", "Ni", "Ni", "Mo", "Mo", "Mo", "Mo", "Mo", "Mo"], "cartesian_positions_angstrom": [[-10.64, -5.342, -15.949], [-4.9, -9.733, -15.93], [-4.608, -7.237, -15.918], [-8.896, -2.154, -15.915], [-2.914, -4.04, -15.899], [-8.612, 0.321, -15.885], [-6.91, -5.936, -15.898], [-2.615, -1.555, -15.868], [-4.594, 2.212, -15.89], [-4.888, -0.26, -15.882], [-6.906, 3.515, -15.906], [-6.613, -3.454, -15.85], [-10.889, -3.088, -14.752], [-8.892, -6.867, -14.756], [-8.906, 2.548, -14.713], [-0.571, -0.59, -14.707], [-6.557, -8.156, -14.703], [-4.904, -5.001, -14.685], [-2.626, -6.221, -14.687], [-6.865, -1.228, -14.655], [-6.598, 1.322, -14.648], [-2.884, 0.685, -14.619], [-8.61, -4.395, -14.62], [-4.614, -2.46, -14.536], [-10.6, -5.383, -13.484], [-2.485, -1.535, -13.399], [-4.778, -9.762, -13.427], [-8.893, -2.182, -13.422], [-8.554, 0.369, -13.379], [-4.546, -7.264, -13.386], [-4.486, 2.373, -13.39], [-4.944, -0.204, -13.347], [-2.939, -4.049, -13.376], [-6.636, -3.501, -13.351], [-6.897, -6.102, -13.302], [-6.959, 3.53, -13.33], [-2.421, -6.411, -12.372], [-6.364, 1.488, -12.293], [-6.385, -8.403, -12.278], [-0.556, -0.547, -12.286], [-10.804, -3.351, -12.204], [-9.052, -6.86, -12.188], [-2.859, 0.594, -12.125], [-8.608, -4.38, -12.067], [-9.073, 2.486, -12.118], [-4.983, -4.978, -12.142], [-4.251, -2.022, -11.959], [-7.158, -1.347, -12.006], [-6.664, -3.753, -10.711], [-3.549, -5.719, -10.249], [-8.184, -5.799, -10.148], [-3.961, -0.095, -10.087], [-6.081, -9.776, -10.043], [-10.162, -4.258, -9.972], [-0.141, 0.067, -9.932], [-1.666, -4.181, -9.933], [-5.975, 1.244, -9.875], [-7.893, -0.195, -9.845], [-6.006, -2.988, -8.189], [-4.0, -7.024, -8.105], [-4.019, -1.462, -8.044], [-6.041, 2.851, -8.036], [-6.051, -8.427, -8.022], [-8.074, -7.065, -8.022], [-8.042, 4.268, -7.998], [-10.059, -2.819, -7.998], [-1.98, -2.805, -7.959], [-7.98, -1.568, -7.892], [-6.02, -4.257, -6.02], [-6.02, 1.419, -6.02], [-2.007, -4.257, -6.02], [-2.007, 1.419, -6.02], [-10.033, -4.257, -6.02], [-4.013, 0.0, -6.02], [-8.027, -5.676, -6.02], [0.0, 0.0, -6.02], [-4.013, -5.676, -6.02], [-8.027, 0.0, -6.02], [-4.013, -1.419, -4.013], [-8.027, -7.095, -4.013], [-8.027, 4.257, -4.013], [-4.013, -7.095, -4.013], [-8.027, -1.419, -4.013], [-6.02, -8.514, -4.013], [-6.02, -2.838, -4.013], [-10.033, -2.838, -4.013], [-2.007, -2.838, -4.013], [-6.02, 2.838, -4.013], [-2.007, 1.419, -2.007], [-6.02, -4.257, -2.007], [-10.033, -4.257, -2.007], [-2.007, -4.257, -2.007], [-6.02, 1.419, -2.007], [-4.013, -5.676, -2.007], [-4.013, 0.0, -2.007], [-8.027, 0.0, -2.007], [0.0, 0.0, -2.007], [-8.027, -5.676, -2.007], [-4.013, -7.095, 0.0], [-4.013, -1.419, 0.0], [-8.027, -1.419, 0.0], [-8.027, 4.257, 0.0], [-8.027, -7.095, 0.0], [-2.007, -2.838, 0.0], [-6.02, -8.514, 0.0], [-6.02, 2.838, 0.0], [-10.033, -2.838, 0.0], [-6.02, -2.838, 0.0], [-2.007, -4.257, 2.007], [-2.007, 1.419, 2.007], [-6.02, 1.419, 2.007], [-10.033, -4.257, 2.007], [-6.02, -4.257, 2.007], [0.0, 0.0, 2.007], [-4.013, -5.676, 2.007], [-8.027, -5.676, 2.007], [-8.027, 0.0, 2.007], [-4.013, 0.0, 2.007], [-8.027, 4.257, 4.013], [-4.013, -7.095, 4.013], [-8.027, -7.095, 4.013], [-8.027, -1.419, 4.013], [-4.013, -1.419, 4.013], [-10.033, -2.838, 4.013], [-2.007, -2.838, 4.013], [-6.02, -2.838, 4.013], [-6.02, 2.838, 4.013], [-6.02, -8.514, 4.013], [-10.033, -4.257, 6.02], [-2.007, -4.257, 6.02], [-6.02, -4.257, 6.02], [-6.02, 1.419, 6.02], [-2.007, 1.419, 6.02], [-8.027, 0.0, 6.02], [0.0, 0.0, 6.02], [-4.013, 0.0, 6.02], [-8.027, -5.676, 6.02], [-4.013, -5.676, 6.02], [-8.003, 4.138, 7.967], [-5.97, -8.465, 7.979], [-10.084, -2.789, 7.998], [-8.064, -1.43, 8.004], [-8.018, -7.127, 8.024], [-6.037, -2.766, 8.025], [-1.999, -2.875, 8.028], [-3.951, -1.415, 8.062], [-4.029, -7.017, 8.05], [-5.988, 2.728, 8.116], [-10.135, -4.301, 9.903], [-7.995, 5.533, 9.936], [-8.063, -5.574, 9.933], [-5.83, -9.832, 9.984], [-4.142, -5.536, 10.034], [-3.79, 0.027, 10.08], [-2.042, -4.208, 10.113], [-5.977, 1.171, 10.112], [-6.098, -4.024, 10.126], [-8.155, -0.16, 10.096], [-8.501, -6.987, 11.935], [-5.382, -8.684, 12.198], [-3.419, -2.904, 12.172], [-7.12, -4.832, 12.2], [-9.232, -1.089, 12.244], [-7.464, 4.702, 12.268], [-10.617, -3.915, 12.325], [-5.344, 2.045, 12.322], [-4.837, -6.021, 12.387], [-6.717, -2.461, 12.399], [-3.081, -0.286, 12.513], [-8.988, 1.672, 12.524], [-3.23, -7.575, 13.42], [-7.28, 0.013, 13.5], [-1.378, -1.821, 13.515], [-0.938, 0.647, 13.516], [-9.318, -5.55, 13.539], [-3.235, 1.906, 13.554], [-8.803, -3.091, 13.525], [-6.8, -6.936, 13.506], [-5.143, -3.88, 13.572], [-2.879, -5.081, 13.564], [-4.979, -1.349, 13.599], [-7.154, 2.607, 13.604], [-4.983, 3.51, 14.688], [-10.982, -4.048, 14.754], [-5.278, 0.955, 14.736], [-7.233, -4.729, 14.77], [-6.937, -2.181, 14.832], [-3.01, -0.299, 14.852], [-4.898, -6.006, 14.829], [-9.239, -0.924, 14.846], [-5.224, -8.503, 14.845], [-7.263, 4.791, 14.848], [-3.253, -2.833, 14.852], [-9.021, 1.602, 14.881], [-3.228, -7.556, 16.034], [-6.973, -6.949, 15.994], [-8.959, -3.188, 16.013], [-7.264, 0.026, 16.031], [-0.967, 0.618, 16.02], [-3.268, 1.922, 16.027], [-9.26, -5.66, 16.029], [-1.25, -1.858, 16.047], [-5.256, -3.787, 16.07], [-6.978, 2.504, 16.036], [-4.98, -1.279, 16.069], [-2.966, -5.068, 16.078], [-5.26, 0.924, 17.256], [-7.266, -4.767, 17.277], [-3.268, -2.862, 17.308], [-7.268, 4.702, 17.278], [-5.279, -8.551, 17.281], [-9.281, -0.982, 17.293], [-6.996, -2.242, 17.264], [-4.988, 3.44, 17.193], [-4.993, -6.032, 17.265], [-9.008, 1.556, 17.294], [-2.99, -0.336, 17.277], [-11.007, -4.125, 17.224], [-7.258, 0.016, 18.495], [-9.267, -5.665, 18.49], [-5.263, -3.776, 18.518], [-1.246, -1.87, 18.511], [-3.262, 1.915, 18.498], [-3.258, -7.558, 18.504], [-4.971, -1.283, 18.535], [-6.983, -6.96, 18.52], [-2.968, -5.074, 18.553], [-6.961, 2.506, 18.52], [-0.948, 0.613, 18.517], [-8.978, -3.185, 18.52], [-5.227, 0.976, 19.727], [-7.233, -4.711, 19.746], [-3.219, -2.817, 19.762], [-7.226, 4.754, 19.734], [-5.231, -8.488, 19.746], [-9.239, -0.928, 19.743], [-6.967, -2.187, 19.751], [-4.948, 3.494, 19.731], [-4.966, -5.972, 19.773], [-8.964, 1.595, 19.748], [-2.944, -0.286, 19.745], [-10.968, -4.075, 19.732], [-4.968, -1.284, 20.967], [-6.975, -6.957, 20.988], [-2.973, -5.072, 20.986], [-6.966, 2.505, 20.95], [-0.949, 0.61, 20.954], [-8.976, -3.176, 20.966], [-7.267, 0.012, 20.98], [-9.263, -5.658, 20.979], [-5.259, -3.771, 21.006], [-1.248, -1.878, 20.98], [-3.257, 1.915, 20.986], [-3.258, -7.55, 20.982], [-5.27, 0.908, 22.178], [-7.26, -4.756, 22.226], [-3.255, -2.867, 22.22], [-7.28, 4.713, 22.177], [-5.27, -8.538, 22.205], [-9.288, -0.981, 22.201], [-6.989, -2.234, 22.248], [-4.989, 3.451, 22.254], [-4.994, -6.012, 22.296], [-9.011, 1.538, 22.228], [-2.98, -0.34, 22.23], [-11.0, -4.116, 22.215]]}}, {"contact_face": "(100)", "contact_strains_percent": [5.6, -1.9], "area_angstrom2": 91.1, "formula": "Ge105Mo25Ni86", "electron_barrier_eV": 0.54, "hole_barrier_eV": 0.11, "interface_energy_J_per_m2": 0.76, "k_mesh": [4, 2, 1], "largest_force_eV_per_angstrom": 0.061, "relaxation_settled": true, "thickest_mixed_layer_angstrom": 2.1, "contact_atoms": 111, "contact_atoms_over_3.6_angstrom_from_the_semiconductors": 66, "structure_from_the_learned_potential": {"lattice_angstrom": [[4.013, 5.676, 0.0], [-12.04, 5.676, 0.0], [2.224, 0.504, 40.528]], "species": ["Ni", "Ni", "Ni", "Ni", "Ni", "Ni", "Ni", "Ni", "Ni", "Mo", "Mo", "Ni", "Ni", "Mo", "Mo", "Ni", "Mo", "Ge", "Ge", "Ni", "Ni", "Ni", "Mo", "Ni", "Ni", "Ni", "Ni", "Ni", "Ni", "Ni", "Ni", "Ni", "Ge", "Ge", "Ge", "Ge", "Ni", "Ge", "Ge", "Ge", "Ge", "Ge", "Ge", "Ge", "Ge", "Ge", "Ge", "Ge", "Ge", "Ge", "Ge", "Ge", "Ge", "Ge", "Ge", "Ge", "Ge", "Ge", "Ge", "Ge", "Ge", "Ge", "Ge", "Ge", "Ge", "Ge", "Ge", "Ge", "Ge", "Ge", "Ge", "Ge", "Ge", "Ge", "Ge", "Ge", "Ge", "Ge", "Ge", "Ge", "Ge", "Ge", "Ge", "Ge", "Ge", "Ge", "Ge", "Ge", "Ge", "Ge", "Ge", "Ge", "Ge", "Ge", "Ge", "Ge", "Ge", "Ge", "Ge", "Ge", "Ge", "Ge", "Ge", "Ge", "Ge", "Ge", "Ge", "Ge", "Ge", "Ge", "Ge", "Ge", "Ge", "Ge", "Ge", "Ge", "Ge", "Ge", "Ge", "Ge", "Ge", "Ge", "Ge", "Ge", "Ge", "Ge", "Ge", "Ge", "Ni", "Ge", "Ge", "Ge", "Ge", "Ge", "Ge", "Ge", "Ni", "Ni", "Mo", "Mo", "Ni", "Ni", "Ni", "Ni", "Ni", "Ni", "Mo", "Ni", "Ni", "Ni", "Ni", "Ge", "Ni", "Ni", "Ni", "Ni", "Ni", "Mo", "Ni", "Ni", "Ni", "Mo", "Mo", "Mo", "Ni", "Ni", "Ni", "Ni", "Ni", "Ni", "Ni", "Ni", "Ni", "Ni", "Ni", "Ni", "Ni", "Ni", "Ni", "Ni", "Mo", "Mo", "Mo", "Mo", "Ni", "Ni", "Ni", "Ni", "Ni", "Ni", "Ni", "Ni", "Mo", "Mo", "Mo", "Mo", "Ni", "Ni", "Ni", "Ni", "Ni", "Ni", "Ni", "Ni", "Ni", "Ni", "Ni", "Ni", "Ni", "Ni", "Ni", "Ni", "Mo", "Mo", "Mo", "Mo"], "cartesian_positions_angstrom": [[-3.791, 6.513, -16.164], [-7.946, 7.534, -16.164], [-0.926, 0.486, -16.132], [-3.002, 8.958, -16.14], [2.284, 3.672, -16.133], [-10.516, 6.828, -16.134], [-4.456, 4.0, -16.104], [0.534, 5.448, -16.08], [-2.681, 2.308, -16.089], [-6.244, 5.739, -16.098], [-1.182, 7.244, -16.069], [-8.767, 5.081, -16.115], [-1.92, 4.777, -16.071], [-7.224, 10.016, -16.106], [-0.183, 2.956, -16.068], [-5.52, 8.228, -16.085], [-9.44, 7.878, -14.192], [-3.438, 5.117, -14.167], [1.642, 6.541, -14.156], [-2.807, 7.455, -14.152], [-5.949, 4.193, -14.137], [3.292, 4.766, -14.094], [-4.457, 9.304, -14.052], [-7.744, 6.11, -14.04], [0.087, 1.532, -14.008], [-10.21, 5.446, -14.027], [-7.035, 8.547, -14.024], [0.897, 4.118, -13.998], [-1.584, 3.478, -13.979], [-0.845, 5.928, -13.923], [-5.259, 6.725, -13.95], [-3.955, 2.635, -13.892], [-7.435, 10.144, -12.263], [-1.606, 7.879, -12.284], [-7.132, 4.781, -12.158], [1.304, 2.609, -12.126], [-4.622, 4.389, -12.117], [-5.612, 8.242, -12.08], [-0.44, 4.424, -12.049], [-2.664, 3.11, -11.837], [-4.048, 5.525, -10.184], [-2.085, 1.378, -10.124], [-8.022, 11.316, -10.12], [-10.054, 7.118, -10.061], [-7.928, 5.828, -10.069], [-2.072, 7.01, -10.012], [-0.067, 5.634, -9.943], [-5.884, 7.159, -9.906], [-2.037, 2.771, -8.059], [-7.983, 4.334, -8.076], [-4.006, 4.261, -8.062], [-6.019, 2.846, -8.057], [-8.039, 9.946, -8.052], [-10.038, 8.505, -8.028], [-0.03, 4.193, -7.988], [-5.978, 8.609, -7.978], [-6.02, 7.095, -6.02], [-2.007, 7.095, -6.02], [-10.033, 7.095, -6.02], [-2.007, 1.419, -6.02], [-8.027, 5.676, -6.02], [-4.013, 5.676, -6.02], [0.0, 0.0, -6.02], [0.0, 5.676, -6.02], [-8.027, 4.257, -4.013], [-4.013, 4.257, -4.013], [-8.027, 9.932, -4.013], [0.0, 4.257, -4.013], [-6.02, 8.514, -4.013], [-6.02, 2.838, -4.013], [2.007, 2.838, -4.013], [-2.007, 2.838, -4.013], [-6.02, 7.095, -2.007], [-2.007, 7.095, -2.007], [-10.033, 7.095, -2.007], [-2.007, 1.419, -2.007], [-8.027, 5.676, -2.007], [-4.013, 5.676, -2.007], [0.0, 0.0, -2.007], [0.0, 5.676, -2.007], [-8.027, 4.257, 0.0], [-4.013, 4.257, 0.0], [-8.027, 9.932, 0.0], [0.0, 4.257, 0.0], [-6.02, 8.514, 0.0], [-6.02, 2.838, 0.0], [2.007, 2.838, 0.0], [-2.007, 2.838, 0.0], [-6.02, 7.095, 2.007], [-2.007, 7.095, 2.007], [-10.033, 7.095, 2.007], [-2.007, 1.419, 2.007], [-8.027, 5.676, 2.007], [-4.013, 5.676, 2.007], [0.0, 0.0, 2.007], [0.0, 5.676, 2.007], [-8.027, 4.257, 4.013], [-4.013, 4.257, 4.013], [-8.027, 9.932, 4.013], [0.0, 4.257, 4.013], [-6.02, 8.514, 4.013], [-6.02, 2.838, 4.013], [2.007, 2.838, 4.013], [-2.007, 2.838, 4.013], [-6.02, 7.095, 6.02], [-2.007, 7.095, 6.02], [-10.033, 7.095, 6.02], [-2.007, 1.419, 6.02], [-8.027, 5.676, 6.02], [-4.013, 5.676, 6.02], [0.0, 0.0, 6.02], [0.0, 5.676, 6.02], [-6.023, 8.576, 7.967], [-8.063, 9.905, 7.992], [-2.002, 2.845, 8.026], [1.966, 2.832, 8.026], [-4.011, 4.24, 8.039], [-8.007, 4.281, 8.067], [-0.009, 4.274, 8.069], [-1.986, 8.477, 8.074], [-6.02, 7.166, 9.936], [-8.028, 11.338, 9.957], [-2.09, 1.315, 9.97], [-4.006, 5.763, 9.982], [-8.06, 5.774, 10.052], [-10.103, 7.168, 10.08], [-1.85, 6.969, 10.057], [0.091, 5.376, 10.28], [1.589, 4.903, 12.094], [-5.891, 8.34, 12.087], [-1.924, 8.268, 12.12], [1.152, 2.611, 12.202], [-8.05, 4.518, 12.17], [-7.905, 10.319, 12.19], [-4.59, 5.142, 12.27], [-2.242, 1.91, 12.337], [-5.494, 6.658, 13.927], [-4.342, 2.461, 13.949], [-0.248, 1.276, 14.024], [-6.204, 4.189, 14.05], [-10.487, 5.249, 14.065], [-8.004, 5.963, 14.054], [0.486, 3.856, 14.124], [-2.86, 7.322, 14.086], [-4.732, 9.053, 14.121], [2.917, 4.494, 14.143], [-7.364, 8.404, 14.125], [-1.908, 3.207, 14.16], [1.227, 6.25, 14.178], [-9.777, 7.665, 14.18], [-3.585, 4.881, 14.233], [-1.183, 5.605, 14.265], [-5.81, 8.039, 16.104], [-0.494, 2.729, 16.148], [-6.514, 5.611, 16.11], [-3.263, 8.758, 16.117], [-7.543, 9.844, 16.142], [-9.028, 4.842, 16.122], [2.743, 5.918, 16.164], [-4.751, 3.794, 16.137], [-10.818, 6.606, 16.154], [-4.027, 6.305, 16.14], [-2.983, 2.043, 16.174], [1.991, 3.416, 16.188], [-8.32, 7.299, 16.17], [-1.476, 7.06, 16.193], [0.27, 5.221, 16.225], [-2.246, 4.514, 16.234], [-7.988, 5.954, 18.209], [3.041, 4.548, 18.229], [-1.954, 3.136, 18.247], [-2.972, 7.392, 18.207], [-9.757, 7.704, 18.236], [1.297, 6.308, 18.244], [-3.73, 4.892, 18.212], [-4.737, 9.128, 18.186], [-10.51, 5.248, 18.211], [0.513, 3.833, 18.248], [-4.477, 2.429, 18.234], [-5.504, 6.676, 18.201], [-7.257, 8.462, 18.208], [-0.228, 1.365, 18.234], [-1.221, 5.646, 18.246], [-6.245, 4.206, 18.183], [-8.285, 7.338, 20.276], [2.757, 5.933, 20.308], [-2.264, 4.511, 20.3], [-3.27, 8.763, 20.267], [-10.784, 6.638, 20.296], [0.272, 5.23, 20.313], [-4.764, 3.804, 20.286], [-5.766, 8.052, 20.268], [-9.026, 4.845, 20.267], [2.018, 3.434, 20.301], [-2.999, 2.02, 20.312], [-4.01, 6.266, 20.278], [-6.527, 5.588, 20.274], [-7.528, 9.854, 20.282], [-0.497, 2.766, 20.317], [-1.509, 7.021, 20.31], [-7.999, 5.957, 22.336], [3.048, 4.561, 22.372], [-1.948, 3.141, 22.375], [-2.998, 7.376, 22.35], [-9.742, 7.731, 22.355], [1.304, 6.323, 22.401], [-3.722, 4.872, 22.356], [-4.733, 9.138, 22.331], [-10.505, 5.258, 22.354], [0.552, 3.858, 22.39], [-4.481, 2.413, 22.364], [-5.5, 6.654, 22.339], [-7.247, 8.46, 22.324], [-0.216, 1.38, 22.385], [-1.218, 5.623, 22.369], [-6.263, 4.186, 22.346]]}, "structure_relaxed_in_r2scan": {"lattice_angstrom": [[4.013, 5.676, 0.0], [-12.04, 5.676, 0.0], [2.232, 0.505, 40.502]], "species": ["Ni", "Ni", "Ni", "Ni", "Ni", "Ni", "Ni", "Ni", "Ni", "Mo", "Mo", "Ni", "Ni", "Mo", "Mo", "Ni", "Mo", "Ge", "Ge", "Ni", "Ni", "Ni", "Mo", "Ni", "Ni", "Ni", "Ni", "Ni", "Ni", "Ni", "Ni", "Ni", "Ge", "Ge", "Ge", "Ge", "Ni", "Ge", "Ge", "Ge", "Ge", "Ge", "Ge", "Ge", "Ge", "Ge", "Ge", "Ge", "Ge", "Ge", "Ge", "Ge", "Ge", "Ge", "Ge", "Ge", "Ge", "Ge", "Ge", "Ge", "Ge", "Ge", "Ge", "Ge", "Ge", "Ge", "Ge", "Ge", "Ge", "Ge", "Ge", "Ge", "Ge", "Ge", "Ge", "Ge", "Ge", "Ge", "Ge", "Ge", "Ge", "Ge", "Ge", "Ge", "Ge", "Ge", "Ge", "Ge", "Ge", "Ge", "Ge", "Ge", "Ge", "Ge", "Ge", "Ge", "Ge", "Ge", "Ge", "Ge", "Ge", "Ge", "Ge", "Ge", "Ge", "Ge", "Ge", "Ge", "Ge", "Ge", "Ge", "Ge", "Ge", "Ge", "Ge", "Ge", "Ge", "Ge", "Ge", "Ge", "Ge", "Ge", "Ge", "Ge", "Ge", "Ge", "Ge", "Ge", "Ni", "Ge", "Ge", "Ge", "Ge", "Ge", "Ge", "Ge", "Ni", "Ni", "Mo", "Mo", "Ni", "Ni", "Ni", "Ni", "Ni", "Ni", "Mo", "Ni", "Ni", "Ni", "Ni", "Ge", "Ni", "Ni", "Ni", "Ni", "Ni", "Mo", "Ni", "Ni", "Ni", "Mo", "Mo", "Mo", "Ni", "Ni", "Ni", "Ni", "Ni", "Ni", "Ni", "Ni", "Ni", "Ni", "Ni", "Ni", "Ni", "Ni", "Ni", "Ni", "Mo", "Mo", "Mo", "Mo", "Ni", "Ni", "Ni", "Ni", "Ni", "Ni", "Ni", "Ni", "Mo", "Mo", "Mo", "Mo", "Ni", "Ni", "Ni", "Ni", "Ni", "Ni", "Ni", "Ni", "Ni", "Ni", "Ni", "Ni", "Ni", "Ni", "Ni", "Ni", "Mo", "Mo", "Mo", "Mo"], "cartesian_positions_angstrom": [[-3.803, 6.517, -16.143], [-7.974, 7.542, -16.148], [-0.935, 0.502, -16.12], [-3.017, 8.964, -16.112], [2.272, 3.675, -16.094], [-10.502, 6.848, -16.111], [-4.472, 3.998, -16.09], [0.535, 5.463, -16.068], [-2.694, 2.31, -16.043], [-6.264, 5.741, -16.077], [-1.207, 7.24, -16.053], [-8.781, 5.096, -16.099], [-1.95, 4.783, -16.067], [-7.232, 10.019, -16.111], [-0.191, 2.973, -16.055], [-5.519, 8.234, -16.072], [-9.444, 7.881, -14.134], [-3.445, 5.139, -14.158], [1.627, 6.537, -14.127], [-2.8, 7.46, -14.128], [-5.964, 4.216, -14.103], [3.307, 4.761, -14.105], [-4.46, 9.296, -14.028], [-7.75, 6.093, -14.016], [0.084, 1.523, -14.01], [-10.23, 5.437, -14.048], [-7.066, 8.534, -14.007], [0.917, 4.132, -14.009], [-1.575, 3.481, -13.982], [-0.851, 5.941, -13.903], [-5.26, 6.761, -13.946], [-3.947, 2.662, -13.873], [-7.423, 10.113, -12.258], [-1.59, 7.877, -12.272], [-7.18, 4.723, -12.119], [1.209, 2.585, -12.107], [-4.591, 4.382, -12.105], [-5.635, 8.242, -12.055], [-0.442, 4.407, -12.029], [-2.668, 3.107, -11.824], [-4.037, 5.507, -10.16], [-2.082, 1.39, -10.114], [-8.011, 11.322, -10.125], [-10.034, 7.12, -10.059], [-7.912, 5.813, -10.039], [-2.081, 7.028, -10.001], [-0.073, 5.658, -9.939], [-5.873, 7.136, -9.892], [-2.027, 2.777, -8.046], [-7.988, 4.326, -8.05], [-3.998, 4.258, -8.045], [-6.02, 2.852, -8.04], [-8.033, 9.945, -8.05], [-10.028, 8.508, -8.025], [-0.019, 4.2, -7.994], [-5.978, 8.598, -7.974], [-6.02, 7.095, -6.02], [-2.007, 7.095, -6.02], [-10.033, 7.095, -6.02], [-2.007, 1.419, -6.02], [-8.027, 5.676, -6.02], [-4.013, 5.676, -6.02], [0.0, 0.0, -6.02], [0.0, 5.676, -6.02], [-8.027, 4.257, -4.013], [-4.013, 4.257, -4.013], [-8.027, 9.932, -4.013], [0.0, 4.257, -4.013], [-6.02, 8.514, -4.013], [-6.02, 2.838, -4.013], [2.007, 2.838, -4.013], [-2.007, 2.838, -4.013], [-6.02, 7.095, -2.007], [-2.007, 7.095, -2.007], [-10.033, 7.095, -2.007], [-2.007, 1.419, -2.007], [-8.027, 5.676, -2.007], [-4.013, 5.676, -2.007], [0.0, 0.0, -2.007], [0.0, 5.676, -2.007], [-8.027, 4.257, 0.0], [-4.013, 4.257, 0.0], [-8.027, 9.932, 0.0], [0.0, 4.257, 0.0], [-6.02, 8.514, 0.0], [-6.02, 2.838, 0.0], [2.007, 2.838, 0.0], [-2.007, 2.838, 0.0], [-6.02, 7.095, 2.007], [-2.007, 7.095, 2.007], [-10.033, 7.095, 2.007], [-2.007, 1.419, 2.007], [-8.027, 5.676, 2.007], [-4.013, 5.676, 2.007], [0.0, 0.0, 2.007], [0.0, 5.676, 2.007], [-8.027, 4.257, 4.013], [-4.013, 4.257, 4.013], [-8.027, 9.932, 4.013], [0.0, 4.257, 4.013], [-6.02, 8.514, 4.013], [-6.02, 2.838, 4.013], [2.007, 2.838, 4.013], [-2.007, 2.838, 4.013], [-6.02, 7.095, 6.02], [-2.007, 7.095, 6.02], [-10.033, 7.095, 6.02], [-2.007, 1.419, 6.02], [-8.027, 5.676, 6.02], [-4.013, 5.676, 6.02], [0.0, 0.0, 6.02], [0.0, 5.676, 6.02], [-6.027, 8.565, 7.965], [-8.051, 9.915, 7.985], [-1.99, 2.861, 8.012], [1.98, 2.845, 8.003], [-4.015, 4.235, 8.026], [-8.018, 4.278, 8.062], [0.005, 4.288, 8.061], [-1.998, 8.483, 8.059], [-6.018, 7.158, 9.937], [-8.023, 11.356, 9.951], [-2.08, 1.345, 9.943], [-4.005, 5.753, 9.974], [-8.06, 5.769, 10.05], [-10.09, 7.175, 10.049], [-1.853, 6.98, 10.037], [0.111, 5.395, 10.272], [1.56, 4.888, 12.119], [-5.904, 8.366, 12.059], [-1.981, 8.307, 12.096], [1.202, 2.589, 12.179], [-8.092, 4.504, 12.164], [-7.925, 10.309, 12.184], [-4.587, 5.113, 12.257], [-2.184, 1.912, 12.321], [-5.489, 6.646, 13.896], [-4.361, 2.44, 13.94], [-0.237, 1.289, 14.031], [-6.181, 4.192, 14.072], [-10.515, 5.234, 14.081], [-8.004, 5.935, 14.055], [0.497, 3.824, 14.144], [-2.851, 7.334, 14.072], [-4.735, 9.052, 14.129], [2.911, 4.479, 14.143], [-7.363, 8.378, 14.116], [-1.912, 3.203, 14.182], [1.257, 6.26, 14.162], [-9.769, 7.647, 14.17], [-3.571, 4.87, 14.21], [-1.169, 5.619, 14.226], [-5.834, 8.036, 16.09], [-0.51, 2.728, 16.153], [-6.527, 5.602, 16.102], [-3.23, 8.768, 16.116], [-7.568, 9.836, 16.121], [-9.034, 4.832, 16.14], [2.758, 5.923, 16.154], [-4.759, 3.803, 16.122], [-10.824, 6.614, 16.153], [-4.037, 6.317, 16.125], [-2.995, 2.036, 16.181], [1.982, 3.41, 16.199], [-8.316, 7.302, 16.161], [-1.475, 7.058, 16.175], [0.259, 5.229, 16.207], [-2.235, 4.528, 16.224], [-7.996, 5.95, 18.201], [3.02, 4.529, 18.227], [-1.982, 3.118, 18.24], [-2.985, 7.377, 18.203], [-9.749, 7.693, 18.245], [1.304, 6.301, 18.241], [-3.72, 4.898, 18.203], [-4.723, 9.122, 18.183], [-10.502, 5.238, 18.204], [0.524, 3.824, 18.244], [-4.466, 2.423, 18.221], [-5.489, 6.671, 18.188], [-7.248, 8.463, 18.2], [-0.226, 1.361, 18.239], [-1.222, 5.64, 18.245], [-6.236, 4.206, 18.19], [-8.258, 7.355, 20.272], [2.766, 5.934, 20.307], [-2.251, 4.515, 20.295], [-3.253, 8.774, 20.262], [-10.808, 6.636, 20.297], [0.256, 5.228, 20.309], [-4.771, 3.807, 20.278], [-5.779, 8.058, 20.261], [-9.032, 4.852, 20.257], [2.004, 3.428, 20.299], [-3.011, 2.014, 20.312], [-4.011, 6.267, 20.273], [-6.54, 5.596, 20.266], [-7.543, 9.857, 20.275], [-0.517, 2.768, 20.315], [-1.522, 7.033, 20.3], [-8.009, 5.954, 22.333], [3.03, 4.545, 22.37], [-1.972, 3.123, 22.373], [-3.01, 7.373, 22.344], [-9.73, 7.724, 22.353], [1.31, 6.306, 22.399], [-3.719, 4.871, 22.354], [-4.722, 9.131, 22.322], [-10.496, 5.251, 22.352], [0.547, 3.839, 22.389], [-4.474, 2.412, 22.362], [-5.491, 6.652, 22.333], [-7.245, 8.464, 22.324], [-0.223, 1.376, 22.376], [-1.224, 5.621, 22.359], [-6.257, 4.193, 22.336]]}}, {"contact_face": "(001)", "contact_strains_percent": [6.8, 2.1], "area_angstrom2": 91.1, "formula": "Ge105Mo25Ni90", "electron_barrier_eV": 0.65, "hole_barrier_eV": 0.0, "interface_energy_J_per_m2": 0.33, "rough_electron_barriers_at_the_semiconductors_upper_and_lower_faces_from_the_field_in_its_middle_eV": [0.73, 0.57], "k_mesh": [4, 2, 1], "largest_force_eV_per_angstrom": 0.068, "relaxation_settled": true, "thickest_mixed_layer_angstrom": 2.9, "contact_atoms": 115, "contact_atoms_over_3.6_angstrom_from_the_semiconductors": 64, "structure_from_the_learned_potential": {"lattice_angstrom": [[4.013, 5.676, 0.0], [-12.04, 5.676, 0.0], [4.349, 0.723, 40.211]], "species": ["Ni", "Ni", "Mo", "Mo", "Mo", "Mo", "Ni", "Ni", "Ni", "Ni", "Ni", "Ni", "Ni", "Ni", "Ni", "Ni", "Ge", "Ge", "Ge", "Ge", "Ge", "Ni", "Ge", "Ge", "Ni", "Ni", "Ni", "Ni", "Ni", "Ni", "Ni", "Ge", "Ni", "Ni", "Ge", "Ge", "Ge", "Ge", "Ge", "Ge", "Ge", "Ge", "Ge", "Ge", "Ge", "Ge", "Ge", "Ge", "Ge", "Ge", "Ge", "Ge", "Ge", "Ge", "Ge", "Ge", "Ge", "Ge", "Ge", "Ge", "Ge", "Ge", "Ge", "Ge", "Ge", "Ge", "Ge", "Ge", "Ge", "Ge", "Ge", "Ge", "Ge", "Ge", "Ge", "Ge", "Ge", "Ge", "Ge", "Ge", "Ge", "Ge", "Ge", "Ge", "Ge", "Ge", "Ge", "Ge", "Ge", "Ge", "Ge", "Ge", "Ge", "Ge", "Ge", "Ge", "Ge", "Ge", "Ge", "Ge", "Ge", "Ge", "Ge", "Ge", "Ge", "Ge", "Ge", "Ge", "Ge", "Ge", "Ge", "Ge", "Ge", "Ge", "Ge", "Ge", "Ge", "Ge", "Ge", "Ge", "Ge", "Ni", "Ge", "Ge", "Ge", "Mo", "Ni", "Ni", "Ni", "Ni", "Ge", "Ge", "Ni", "Ni", "Ge", "Ge", "Ge", "Ni", "Ge", "Ge", "Ni", "Ni", "Ni", "Ni", "Ni", "Ni", "Ni", "Ni", "Ni", "Ni", "Mo", "Ni", "Ni", "Mo", "Mo", "Mo", "Mo", "Mo", "Mo", "Mo", "Ni", "Ni", "Ni", "Ni", "Ni", "Ni", "Ni", "Ni", "Ni", "Ni", "Ni", "Ni", "Ni", "Ni", "Ni", "Ni", "Ni", "Ni", "Ni", "Ni", "Ni", "Ni", "Ni", "Ni", "Mo", "Mo", "Mo", "Mo", "Mo", "Mo", "Mo", "Mo", "Ni", "Ni", "Ni", "Ni", "Ni", "Ni", "Ni", "Ni", "Ni", "Ni", "Ni", "Ni", "Ni", "Ni", "Ni", "Ni", "Ni", "Ni", "Ni", "Ni", "Ni", "Ni", "Ni", "Ni", "Mo", "Mo", "Mo", "Mo"], "cartesian_positions_angstrom": [[1.173, 4.902, -15.159], [-4.79, 7.779, -15.18], [-7.263, 7.08, -15.092], [-1.239, 4.165, -15.09], [3.814, 5.668, -15.055], [-2.228, 8.491, -15.081], [-9.674, 6.374, -15.083], [-3.771, 3.544, -15.048], [-3.01, 6.078, -14.485], [-8.018, 4.485, -14.466], [-8.988, 8.918, -14.341], [-0.514, 6.666, -14.36], [-6.492, 9.512, -14.301], [-2.007, 1.802, -14.295], [-5.58, 5.359, -14.298], [0.518, 2.436, -14.244], [2.038, 5.373, -13.145], [-10.477, 5.976, -12.966], [-4.486, 7.28, -12.968], [-4.016, 2.691, -12.833], [-1.593, 5.282, -12.721], [-8.193, 6.018, -12.701], [-6.672, 4.045, -12.511], [-7.274, 8.064, -12.464], [-2.125, 7.5, -12.483], [-3.903, 4.976, -12.369], [-8.022, 10.156, -12.19], [-9.745, 8.1, -12.129], [-5.22, 9.452, -12.018], [-0.456, 1.265, -12.067], [-1.995, 3.174, -11.962], [0.282, 3.499, -11.876], [-6.052, 6.012, -11.454], [1.903, 4.897, -10.937], [-8.137, 5.352, -10.318], [-2.098, 1.581, -10.242], [-5.541, 7.909, -10.237], [-2.105, 7.105, -10.174], [-4.097, 5.619, -10.111], [-7.928, 11.21, -10.092], [-9.966, 7.078, -10.067], [-0.09, 5.635, -9.974], [-2.002, 8.476, -8.078], [-2.024, 2.8, -8.067], [-10.036, 8.476, -8.034], [-7.977, 4.287, -8.046], [-4.041, 4.252, -8.052], [-8.067, 9.938, -8.001], [-6.013, 8.607, -7.959], [-0.013, 4.213, -7.987], [-6.02, 7.095, -6.02], [-2.007, 7.095, -6.02], [-10.033, 7.095, -6.02], [-2.007, 1.419, -6.02], [-8.027, 5.676, -6.02], [-4.013, 5.676, -6.02], [0.0, 0.0, -6.02], [0.0, 5.676, -6.02], [-8.027, 4.257, -4.013], [-4.013, 4.257, -4.013], [-8.027, 9.932, -4.013], [0.0, 4.257, -4.013], [-6.02, 8.514, -4.013], [-6.02, 2.838, -4.013], [2.007, 2.838, -4.013], [-2.007, 2.838, -4.013], [-6.02, 7.095, -2.007], [-2.007, 7.095, -2.007], [-10.033, 7.095, -2.007], [-2.007, 1.419, -2.007], [-8.027, 5.676, -2.007], [-4.013, 5.676, -2.007], [0.0, 0.0, -2.007], [0.0, 5.676, -2.007], [-8.027, 4.257, 0.0], [-4.013, 4.257, 0.0], [-8.027, 9.932, 0.0], [0.0, 4.257, 0.0], [-6.02, 8.514, 0.0], [-6.02, 2.838, 0.0], [2.007, 2.838, 0.0], [-2.007, 2.838, 0.0], [-6.02, 7.095, 2.007], [-2.007, 7.095, 2.007], [-10.033, 7.095, 2.007], [-2.007, 1.419, 2.007], [-8.027, 5.676, 2.007], [-4.013, 5.676, 2.007], [0.0, 0.0, 2.007], [0.0, 5.676, 2.007], [-8.027, 4.257, 4.013], [-4.013, 4.257, 4.013], [-8.027, 9.932, 4.013], [0.0, 4.257, 4.013], [-6.02, 8.514, 4.013], [-6.02, 2.838, 4.013], [2.007, 2.838, 4.013], [-2.007, 2.838, 4.013], [-6.02, 7.095, 6.02], [-2.007, 7.095, 6.02], [-10.033, 7.095, 6.02], [-2.007, 1.419, 6.02], [-8.027, 5.676, 6.02], [-4.013, 5.676, 6.02], [0.0, 0.0, 6.02], [0.0, 5.676, 6.02], [-1.986, 2.889, 7.987], [2.007, 2.876, 7.977], [-4.033, 4.226, 8.016], [-5.987, 8.508, 8.026], [-7.996, 9.944, 8.018], [-6.073, 2.854, 8.051], [-0.0, 4.324, 8.077], [-8.024, 4.389, 8.204], [-6.24, 6.848, 9.951], [-9.804, 7.247, 10.05], [-2.022, 7.038, 10.037], [-1.896, 1.648, 10.06], [-4.076, 5.607, 10.088], [3.855, 5.551, 10.128], [0.164, 5.738, 10.16], [-8.193, 5.551, 10.253], [-5.499, 9.339, 10.793], [2.316, 3.917, 11.257], [-3.937, 3.512, 11.644], [-10.378, 5.705, 11.964], [-1.744, 2.832, 12.107], [-0.856, 7.086, 12.195], [0.362, 4.636, 12.223], [-5.764, 7.608, 12.307], [-3.176, 7.728, 12.345], [-7.907, 6.491, 12.422], [-4.138, 5.572, 12.8], [-8.388, 4.043, 12.871], [0.132, 1.835, 12.908], [-1.845, 5.06, 12.938], [-7.467, 9.242, 13.008], [-9.551, 8.144, 13.035], [1.438, 6.555, 13.032], [-6.161, 4.526, 13.122], [-3.269, 3.107, 14.291], [-1.702, 8.107, 14.394], [1.877, 4.549, 14.384], [-9.17, 5.986, 14.437], [-4.226, 7.446, 14.446], [-0.595, 3.726, 14.426], [-6.612, 6.7, 14.472], [-7.588, 11.105, 14.471], [-1.406, 1.375, 15.081], [-2.475, 5.61, 15.121], [-5.842, 9.248, 15.141], [-8.367, 8.533, 15.183], [-7.396, 4.248, 15.194], [-0.007, 6.296, 15.123], [1.222, 2.097, 15.261], [-4.869, 4.95, 15.291], [-1.937, 3.491, 16.49], [-2.928, 7.783, 16.539], [-7.915, 6.382, 16.578], [3.11, 4.954, 16.53], [0.6, 4.233, 16.521], [-4.419, 2.77, 16.49], [-5.422, 7.102, 16.577], [-10.406, 5.644, 16.588], [-0.174, 1.742, 17.284], [-1.182, 5.99, 17.283], [-6.17, 4.586, 17.338], [-7.141, 8.87, 17.308], [-9.633, 8.162, 17.341], [1.322, 6.7, 17.234], [-3.646, 5.305, 17.343], [-4.66, 9.564, 17.319], [1.83, 4.591, 18.677], [-3.184, 3.15, 18.664], [-4.186, 7.429, 18.704], [-9.194, 6.011, 18.72], [-0.658, 3.872, 18.656], [-1.638, 8.137, 18.679], [-6.654, 6.729, 18.714], [-7.662, 10.984, 18.697], [-1.422, 1.386, 19.41], [-2.404, 5.653, 19.437], [-7.435, 4.237, 19.454], [-8.417, 8.498, 19.458], [1.094, 2.112, 19.472], [0.094, 6.358, 19.448], [-4.914, 4.941, 19.496], [-5.92, 9.208, 19.498], [-1.908, 3.517, 20.792], [-2.918, 7.785, 20.803], [-7.927, 6.371, 20.836], [3.102, 4.945, 20.806], [0.594, 4.235, 20.847], [-4.412, 2.813, 20.848], [-5.419, 7.073, 20.879], [-10.436, 5.663, 20.875], [-0.166, 1.752, 21.584], [-1.176, 5.997, 21.574], [-6.206, 4.584, 21.595], [-7.19, 8.845, 21.624], [-9.667, 8.149, 21.607], [1.358, 6.714, 21.582], [-3.634, 5.304, 21.598], [-4.661, 9.565, 21.628], [1.856, 4.591, 23.003], [-3.128, 3.171, 22.983], [-4.138, 7.442, 22.995], [-9.164, 6.021, 23.01], [-0.666, 3.871, 22.997], [-1.691, 8.128, 22.96], [-6.67, 6.729, 23.014], [-7.72, 10.964, 22.973], [-1.391, 1.396, 23.706], [-2.394, 5.668, 23.738], [-7.417, 4.256, 23.772], [-8.422, 8.469, 23.797], [1.107, 2.118, 23.745], [0.07, 6.341, 23.713], [-4.936, 4.932, 23.705], [-5.928, 9.205, 23.792]]}, "structure_relaxed_in_r2scan": {"lattice_angstrom": [[4.013, 5.676, 0.0], [-12.04, 5.676, 0.0], [4.342, 0.731, 40.175]], "species": ["Ni", "Ni", "Mo", "Mo", "Mo", "Mo", "Ni", "Ni", "Ni", "Ni", "Ni", "Ni", "Ni", "Ni", "Ni", "Ni", "Ge", "Ge", "Ge", "Ge", "Ge", "Ni", "Ge", "Ge", "Ni", "Ni", "Ni", "Ni", "Ni", "Ni", "Ni", "Ge", "Ni", "Ni", "Ge", "Ge", "Ge", "Ge", "Ge", "Ge", "Ge", "Ge", "Ge", "Ge", "Ge", "Ge", "Ge", "Ge", "Ge", "Ge", "Ge", "Ge", "Ge", "Ge", "Ge", "Ge", "Ge", "Ge", "Ge", "Ge", "Ge", "Ge", "Ge", "Ge", "Ge", "Ge", "Ge", "Ge", "Ge", "Ge", "Ge", "Ge", "Ge", "Ge", "Ge", "Ge", "Ge", "Ge", "Ge", "Ge", "Ge", "Ge", "Ge", "Ge", "Ge", "Ge", "Ge", "Ge", "Ge", "Ge", "Ge", "Ge", "Ge", "Ge", "Ge", "Ge", "Ge", "Ge", "Ge", "Ge", "Ge", "Ge", "Ge", "Ge", "Ge", "Ge", "Ge", "Ge", "Ge", "Ge", "Ge", "Ge", "Ge", "Ge", "Ge", "Ge", "Ge", "Ge", "Ge", "Ge", "Ge", "Ni", "Ge", "Ge", "Ge", "Mo", "Ni", "Ni", "Ni", "Ni", "Ge", "Ge", "Ni", "Ni", "Ge", "Ge", "Ge", "Ni", "Ge", "Ge", "Ni", "Ni", "Ni", "Ni", "Ni", "Ni", "Ni", "Ni", "Ni", "Ni", "Mo", "Ni", "Ni", "Mo", "Mo", "Mo", "Mo", "Mo", "Mo", "Mo", "Ni", "Ni", "Ni", "Ni", "Ni", "Ni", "Ni", "Ni", "Ni", "Ni", "Ni", "Ni", "Ni", "Ni", "Ni", "Ni", "Ni", "Ni", "Ni", "Ni", "Ni", "Ni", "Ni", "Ni", "Mo", "Mo", "Mo", "Mo", "Mo", "Mo", "Mo", "Mo", "Ni", "Ni", "Ni", "Ni", "Ni", "Ni", "Ni", "Ni", "Ni", "Ni", "Ni", "Ni", "Ni", "Ni", "Ni", "Ni", "Ni", "Ni", "Ni", "Ni", "Ni", "Ni", "Ni", "Ni", "Mo", "Mo", "Mo", "Mo"], "cartesian_positions_angstrom": [[1.17, 4.865, -15.112], [-4.788, 7.779, -15.152], [-7.279, 7.088, -15.068], [-1.254, 4.177, -15.051], [3.821, 5.661, -15.035], [-2.225, 8.51, -15.074], [-9.682, 6.354, -15.084], [-3.76, 3.515, -15.056], [-3.002, 6.067, -14.454], [-8.0, 4.52, -14.466], [-8.976, 8.911, -14.346], [-0.495, 6.66, -14.338], [-6.483, 9.506, -14.296], [-2.002, 1.806, -14.294], [-5.546, 5.391, -14.324], [0.528, 2.413, -14.262], [2.03, 5.397, -13.135], [-10.462, 6.009, -12.96], [-4.451, 7.302, -12.952], [-4.013, 2.708, -12.832], [-1.612, 5.34, -12.628], [-8.184, 6.021, -12.646], [-6.603, 4.081, -12.544], [-7.274, 8.078, -12.415], [-2.11, 7.542, -12.457], [-3.937, 4.989, -12.356], [-8.016, 10.178, -12.233], [-9.722, 8.114, -12.117], [-5.211, 9.44, -12.001], [-0.497, 1.279, -12.04], [-2.011, 3.216, -11.92], [0.281, 3.517, -12.033], [-6.046, 6.061, -11.448], [1.891, 4.908, -10.944], [-8.117, 5.308, -10.306], [-2.145, 1.585, -10.265], [-5.482, 7.927, -10.206], [-2.1, 7.134, -10.164], [-4.079, 5.604, -10.113], [-7.889, 11.179, -10.134], [-9.932, 7.056, -10.061], [-0.12, 5.616, -9.972], [-1.98, 8.469, -8.061], [-2.028, 2.783, -8.069], [-10.032, 8.464, -8.033], [-7.948, 4.276, -8.026], [-4.033, 4.253, -8.042], [-8.081, 9.943, -8.009], [-6.008, 8.633, -7.94], [-0.007, 4.19, -7.987], [-6.02, 7.095, -6.02], [-2.007, 7.095, -6.02], [-10.033, 7.095, -6.02], [-2.007, 1.419, -6.02], [-8.027, 5.676, -6.02], [-4.013, 5.676, -6.02], [0.0, 0.0, -6.02], [0.0, 5.676, -6.02], [-8.027, 4.257, -4.013], [-4.013, 4.257, -4.013], [-8.027, 9.932, -4.013], [0.0, 4.257, -4.013], [-6.02, 8.514, -4.013], [-6.02, 2.838, -4.013], [2.007, 2.838, -4.013], [-2.007, 2.838, -4.013], [-6.02, 7.095, -2.007], [-2.007, 7.095, -2.007], [-10.033, 7.095, -2.007], [-2.007, 1.419, -2.007], [-8.027, 5.676, -2.007], [-4.013, 5.676, -2.007], [0.0, 0.0, -2.007], [0.0, 5.676, -2.007], [-8.027, 4.257, 0.0], [-4.013, 4.257, 0.0], [-8.027, 9.932, 0.0], [0.0, 4.257, 0.0], [-6.02, 8.514, 0.0], [-6.02, 2.838, 0.0], [2.007, 2.838, 0.0], [-2.007, 2.838, 0.0], [-6.02, 7.095, 2.007], [-2.007, 7.095, 2.007], [-10.033, 7.095, 2.007], [-2.007, 1.419, 2.007], [-8.027, 5.676, 2.007], [-4.013, 5.676, 2.007], [0.0, 0.0, 2.007], [0.0, 5.676, 2.007], [-8.027, 4.257, 4.013], [-4.013, 4.257, 4.013], [-8.027, 9.932, 4.013], [0.0, 4.257, 4.013], [-6.02, 8.514, 4.013], [-6.02, 2.838, 4.013], [2.007, 2.838, 4.013], [-2.007, 2.838, 4.013], [-6.02, 7.095, 6.02], [-2.007, 7.095, 6.02], [-10.033, 7.095, 6.02], [-2.007, 1.419, 6.02], [-8.027, 5.676, 6.02], [-4.013, 5.676, 6.02], [0.0, 0.0, 6.02], [0.0, 5.676, 6.02], [-1.991, 2.892, 7.994], [1.995, 2.856, 7.998], [-4.043, 4.222, 8.01], [-5.996, 8.535, 7.974], [-8.02, 9.944, 8.023], [-6.083, 2.857, 8.034], [-0.008, 4.325, 8.068], [-8.032, 4.372, 8.184], [-6.249, 6.938, 9.926], [-9.786, 7.297, 10.139], [-2.054, 7.012, 9.989], [-1.886, 1.622, 10.064], [-4.118, 5.625, 10.066], [3.889, 5.539, 10.144], [0.16, 5.73, 10.15], [-8.163, 5.588, 10.222], [-5.436, 9.362, 10.806], [2.304, 3.974, 11.295], [-3.917, 3.531, 11.636], [-10.354, 5.674, 11.996], [-1.72, 2.835, 12.106], [-0.876, 7.084, 12.109], [0.342, 4.694, 12.252], [-5.815, 7.639, 12.31], [-3.176, 7.735, 12.316], [-7.915, 6.491, 12.426], [-4.144, 5.595, 12.761], [-8.403, 3.993, 12.965], [0.115, 1.764, 12.923], [-1.861, 5.048, 12.94], [-7.528, 9.262, 12.99], [-9.589, 8.138, 13.046], [1.441, 6.595, 13.024], [-6.171, 4.533, 13.1], [-3.244, 3.104, 14.308], [-1.694, 8.112, 14.401], [1.867, 4.554, 14.415], [-9.148, 5.999, 14.468], [-4.2, 7.46, 14.441], [-0.586, 3.71, 14.436], [-6.615, 6.706, 14.474], [-7.571, 11.101, 14.498], [-1.416, 1.358, 15.097], [-2.464, 5.603, 15.11], [-5.854, 9.254, 15.159], [-8.367, 8.539, 15.169], [-7.389, 4.25, 15.197], [-0.004, 6.27, 15.111], [1.224, 2.105, 15.264], [-4.865, 4.956, 15.264], [-1.923, 3.473, 16.501], [-2.91, 7.771, 16.546], [-7.9, 6.378, 16.592], [3.105, 4.941, 16.543], [0.599, 4.219, 16.545], [-4.404, 2.761, 16.498], [-5.404, 7.102, 16.574], [-10.39, 5.648, 16.594], [-0.172, 1.736, 17.292], [-1.174, 5.994, 17.28], [-6.15, 4.58, 17.325], [-7.137, 8.862, 17.308], [-9.617, 8.15, 17.34], [1.331, 6.69, 17.24], [-3.63, 5.292, 17.328], [-4.641, 9.556, 17.314], [1.823, 4.577, 18.684], [-3.186, 3.144, 18.669], [-4.193, 7.422, 18.704], [-9.205, 5.997, 18.73], [-0.637, 3.874, 18.666], [-1.61, 8.141, 18.682], [-6.63, 6.72, 18.718], [-7.639, 10.979, 18.706], [-1.416, 1.376, 19.382], [-2.397, 5.657, 19.408], [-7.42, 4.241, 19.423], [-8.408, 8.494, 19.43], [1.098, 2.099, 19.471], [0.102, 6.354, 19.45], [-4.9, 4.936, 19.487], [-5.915, 9.202, 19.496], [-1.9, 3.515, 20.776], [-2.908, 7.783, 20.783], [-7.93, 6.366, 20.826], [3.108, 4.936, 20.792], [0.602, 4.229, 20.852], [-4.406, 2.809, 20.856], [-5.409, 7.066, 20.885], [-10.438, 5.656, 20.89], [-0.187, 1.739, 21.564], [-1.179, 5.995, 21.551], [-6.207, 4.582, 21.57], [-7.199, 8.832, 21.596], [-9.65, 8.146, 21.583], [1.39, 6.721, 21.557], [-3.607, 5.306, 21.569], [-4.632, 9.567, 21.595], [1.853, 4.582, 22.99], [-3.135, 3.18, 22.968], [-4.136, 7.447, 22.977], [-9.181, 6.023, 23.004], [-0.648, 3.87, 22.972], [-1.677, 8.131, 22.949], [-6.673, 6.718, 22.985], [-7.715, 10.948, 22.973], [-1.386, 1.388, 23.692], [-2.383, 5.678, 23.689], [-7.412, 4.28, 23.733], [-8.424, 8.468, 23.758], [1.098, 2.111, 23.713], [0.088, 6.352, 23.679], [-4.927, 4.94, 23.673], [-5.918, 9.191, 23.746]]}}], "notes_on_the_results": {"notes": ["at hole barriers under 0.02 eV the Fermi level is inside r²SCAN's own valence band, whose holes may hold the barrier up", "in 2 of its 4 cells the two crystals have mixed, so the interface isn't abrupt: the barrier there is that of the mixed layer found, and not of the contact's own crystal and face, and the interface energy includes the heat of that reaction, as far as this thin cell and short search let it go", "the search could add or remove atoms at the chemical potentials given, as if from a reservoir, and the interface energy includes what that gained; had the two crystals been their only source, with pure elements left over, the same cells would give 0.62 J/m², or less if those elements reacted in turn"]}, "run_times": ["structure search with the learned potential PET-MAD, 6 runs (216 to 273 atoms): 1,267 to 1,821 s each on 16 vCPUs (AMD EPYC).", "r²SCAN relaxation in our DFT code, 4 runs (216 to 266 atoms): 181 to 526 s each on 60 vCPUs (AMD EPYC, Intel Xeon).", "r²SCAN single point in our DFT code (219 atoms): 1,270 s on 60 vCPUs (Intel Xeon).", "r²SCAN single point in our DFT code, 3 runs (216 to 266 atoms): 211 to 490 s each on 60 vCPUs (AMD EPYC, Intel Xeon)."]}